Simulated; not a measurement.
{"formula": "Ca3Co4Ga2", "space_group": "C2/m", "property": "relaxed structure and formation energy", "method": {"name": "r²SCAN", "program": "dft", "known_error": "On magnetic metals in our tests, it missed measured formation enthalpies by 0.08 eV per atom and volumes by 2% on average. Its competing phases and elements may have used any of our builds. Put on one zero, their energies agreed within 0.13 meV per atom in nine of ten, but about one magnetic run in fifty ended in another state."}, "notes": ["A learned potential took the relaxation's first steps, and DFT finished it. No distortion of lower symmetry was looked for, except any that an order of spins or orbitals brings, so the crystal may be unstable against one.", "The hull is built from a list of measured and predicted phases of these elements, in the same method. Most of those were relaxed by a learned potential and then loosely by DFT, which in a few left the potential's cell as it was.", "In our tests the cohesive energies of 22 transition metals missed by 0.4 eV per atom on average, and a compound carries its elements' errors in proportion.", "The states at the Fermi level are averaged over about 0.1 eV.", "A label such as Ca1 counts that element's sites, in the structure's order.", "The formation energy is relative to fcc Ca, ferromagnetic fcc Co (lower in r²SCAN than its usual form) and α-Ga.", "Our list of phases has no other structure of this formula, so none was compared.", "r²SCAN puts the magnetic metals Cr, Fe and Co too low in energy beside many of their compounds, so one that has been made can seem unstable, most of all where that element is among its competing phases. In our tests, the formation energies of CoSb, Co₂P, Zr₂Co, HfCo₂, FeGe, FeSi and Cr₃Si lay about 0.1 to 0.2 eV per atom above measured ones, but those of Pt's alloys with Cr or Fe (CrPt₃, FePt, FePt₃ and Fe₃Pt) lay about as far below.", "r²SCAN can give a metal moments that are too large, or that the real one lacks, and can choose the wrong order."], "caution": "Some of these results are doubtful; see the notes after them.", "structure": {"cell": {"a": 10.455, "b": 4.179, "c": 8.151, "beta": 107.28}, "sites": [["Ca", "2a", 0, 0, 0], ["Ca", "4i", 0.3752, 0, 0.6227], ["Co", "4i", 0.0851, 0, 0.6332], ["Co", "4i", 0.2399, 0, 0.9214], ["Ga", "4i", 0.3211, 0, 0.2329]], "relaxed_in": "r²SCAN", "before_relaxation": {"source": "a calculated one from the Open Quantum Materials Database", "space_group": "C2/m", "cell": {"a": 10.403, "b": 4.139, "c": 8.14, "beta": 104.62}, "sites": [["Ca", "2a", 0, 0, 0], ["Ca", "4i", 0.3748, 0, 0.6225], ["Co", "4i", 0.0838, 0, 0.6304], ["Co", "4i", 0.2434, 0, 0.923], ["Ga", "4i", 0.3234, 0, 0.2323]]}}, "values": {"formation_energy_eV_per_atom": -0.129, "energy_above_hull_meV_per_atom": 128, "cohesive_energy_eV_per_atom": 3.55, "band_gap_eV": 0.0, "states_at_fermi_level_per_eV_per_atom": 0.36, "unenhanced_sommerfeld_coefficient_mJ_per_K2_per_mol_of_atoms": 0.85, "density_g_per_cm3": 4.84, "volume_Å3_per_atom": 18.89, "magnetic_order": "ferromagnetic", "kind_of_order_is_decided_in_this_method": false, "net_moment_μB_per_formula_unit": 4.2, "dimensions_of_bonding": 3, "is_polar": false, "nearest_neighbours_Å": {"Co–Co": 2.36, "Co–Ga": 2.42, "Ca–Co": 2.77}, "neighbours": {"Ca1": "8 Co (2 at 2.77, 4 at 3.34 and 2 at 3.36 Å, the nearest two 180° apart), 2 Ga at 3.33 Å and 4 Ca at 3.63 Å", "Ca2": "6 Co at 3.01 to 3.16 Å, 4 Ga (1 at 3.04, 1 at 3.06 and 2 at 3.38 Å) and 5 Ca (2 at 3.48, 2 at 3.63 and 1 at 3.73 Å)", "Co1": "2 Co at 2.36 and 2.42 Å, 2 Ga at 2.43 Å and 6 Ca at 3.01 to 3.36 Å", "Co2": "3 Ga (2 at 2.42 and 1 at 2.43 Å), 3 Co (1 at 2.42 and 2 at 2.43 Å) and 4 Ca (1 at 2.77, 1 at 3.16 and 2 at 3.34 Å)", "Ga": "5 Co (2 at 2.42 and 3 at 2.43 Å) and 5 Ca at 3.04 to 3.38 Å"}, "lowest_mixture_of_other_formulas": [{"formula": "Co", "share_of_atoms": 0.444}, {"formula": "Ca8Ga7", "space_group": "P2_13", "share_of_atoms": 0.355, "formation_energy_eV_per_atom": -0.519, "structure_is_by_analogy": true}, {"formula": "Ca28Ga11", "space_group": "Imm2", "share_of_atoms": 0.201, "formation_energy_eV_per_atom": -0.362, "structure_is_from": "the Materials Project"}], "energy_above_that_mixture_meV_per_atom": 128}, "notes_on_the_results": {"notes": ["Another state ties with parallel spins, which are shown by convention.", "The magnetic order is undecided, since the lowest states are too close to rank with confidence."]}, "run_times": {"relaxation_and_ground_state": ["The learned potential PET-OMat, first guess at the structure, which DFT may not use (9 atoms): 9 s on 4 vCPUs (AMD EPYC).", "r²SCAN single point, 2 runs (9 atoms): 17 s (60 k-points, spin-polarised) and 21 s (288 k-points, light settings) on 4 vCPUs (Intel Xeon).", "r²SCAN single point, 28 runs (spin-polarised): from 7 s (9 atoms, 288 k-points, light settings) to 37 s (18 atoms, 288 k-points) on 16 vCPUs, summing to 9.2 min.", "r²SCAN relaxation, 3 runs (spin-polarised): from 25 s (18 atoms, 120 k-points, 5 steps) to 60 s (18 atoms, 120 k-points, 7 steps) on 16 vCPUs (AMD EPYC), summing to 1.9 min.", "r²SCAN single point (9 atoms, 288 k-points, spin-polarised, light settings): 2.8 min on 16 vCPUs (AMD EPYC).", "r²SCAN single point with band energies (9 atoms, 576 k-points, bands at 369 k-points, spin-polarised): 35 s on 16 vCPUs (AMD EPYC).", "Together these used 3.9 vCPU-hours."]}}